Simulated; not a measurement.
{"formula": "Rb3Sc3USe8", "space_group": "R-3m", "property": "band gap", "method": {"name": "HSE06, without phonons or spin–orbit coupling", "program": "dft", "known_error": "We have no test on such magnets, and in our tests on four magnetic dioxides of actinides HSE06 missed the measured gap by 0.3 eV on average."}, "notes": ["Spin–orbit coupling, which is left out, splits a partly filled f shell, and may change this gap markedly.", "The remaining notes are on the crystal's structure and ground state.", "A partly filled 5f shell has several states in r²SCAN, and a calculation can end in one that is up to 0.1 eV per atom above the lowest, with another gap and another ranking of the magnetic orders.", "The ground state's moments on uranium are the spins alone, without the orbital moments that spin–orbit coupling brings. The real moments on uranium, and their order, may be quite different, or they may vanish.", "r²SCAN puts the filled 5f levels of uranium too high and the empty ones too low, so the real gap may be much wider than r²SCAN's.", "r²SCAN+rVV10 can choose the wrong magnetic order, or give one to a crystal that really has none."], "caution": "The crystal's structure or ground state is in some doubt; see the notes after the results.", "structure": {"cell": {"a": 7.994, "c": 23.872}, "sites": [["Rb", "9d", 0.5, 0, 0.5], ["Sc", "9e", 0.5, 0, 0], ["U", "3a", 0, 0, 0], ["Se", "6c", 0, 0, 0.2713], ["Se", "18h", 0.1604, 0.8396, 0.603]], "relaxed_in": "r²SCAN+rVV10", "starting_structure": "a calculated one from the Alexandria database"}, "values": {"band_gap_eV": 2.09, "gap_type": "direct", "valence_top_at": "Γ", "conduction_bottom_at": "Γ", "least_direct_gap_eV": 2.09, "band_gap_with_spin_orbit_eV": null}, "ground_state": {"method": "r²SCAN+rVV10", "program": "dft", "energy_above_hull_meV_per_atom": 4, "band_gap_eV": 0.36, "band_gap_with_spin_orbit_eV": 0.3, "magnetic_order": "ferromagnetic", "kind_of_order_is_decided_in_this_method": false}, "notes_on_the_results": {"notes": ["Both edges belong to the majority spin.", "HSE06 with spin–orbit coupling isn't set up here for magnets. The change that the coupling makes in r²SCAN+rVV10 would leave a gap of 2.03 eV, but what it does to this partly filled shell there needn't hold in HSE06.", "The remaining notes are on the crystal's structure and ground state.", "The magnetic order is undecided, since an order that lay near or below parallel spins in rougher runs has no final run on this structure.", "The gap depends on the magnetic order: on the k-points of the final runs in r²SCAN+rVV10, an order with opposed spins at +2.1 meV per U has a gap about 0.3 eV wider than the given order's.", "A distortion to a lower symmetry strains the crystal by up to 0.2% and shifts atoms by up to 0.01 Å, which is averaged out in the structure that is given."]}, "run_times": {"this_property": ["HSE06 single point with band energies, 2 runs (15 atoms, 16 k-points, bands at 3 k-points, spin-polarised): 12 to 28 min each on 16 vCPUs (Intel Xeon).", "PBEsol+U single point, 2 runs (15 atoms, 9 k-points, spin-polarised): 25 s to 3.7 min each on 4 vCPUs (Intel Xeon).", "PBEsol+U search for the lowest filling of the orbitals (15 atoms, 9 k-points, spin-polarised, light settings): 2.2 min on 4 vCPUs (Intel Xeon).", "Together these used 11 vCPU-hours."]}}